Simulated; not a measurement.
{"formula": "ScSbO3", "space_group": "R3m", "property": "band gap", "method": {"name": "HSE06, without phonons or spin–orbit coupling, but for the values that name the coupling", "program": "dft", "known_error": "In our tests on crystals other than halides to which it gave 4 to 6 eV, HSE06 missed 14 measured band gaps by 0.4 eV on average, nearly always too narrow, and 28 edges of absorption by as much, either way."}, "notes": ["HSE06's band edges were sought on its k-mesh, at points where the ground state's bands lie at or near their edges, and where its own levels pointed to a narrower gap. So a place that symmetry doesn't fix is usually taken from those bands, and is only rough.", "The change that spin–orbit coupling makes to the gap is from HSE06 made self-consistent with it.", "Coordinates of k are in the reciprocal axes of the conventional cell."], "values": {"band_gap_eV": 4.68, "gap_type": "indirect", "valence_top_at": "near k = (0.35, 0.26, 0.48)", "conduction_bottom_at": "zone-boundary point k = (0.5, 0, 0.5)", "least_direct_gap_eV": 4.75, "least_direct_gap_at": "zone-boundary point k = (0.5, 0, 0.5)", "band_gap_with_spin_orbit_eV": 4.66, "least_direct_gap_with_spin_orbit_eV": 4.73}, "structure": {"cell": {"a": 5.857, "c": 7.466}, "sites": [["Sc", "3a", 0, 0, 0], ["Sb", "3a", 0, 0, 0.3939], ["O", "9b", 0.182, 0.818, 0.8879]], "relaxed_in": "r²SCAN", "starting_structure": "a calculated one from the Alexandria database"}, "ground_state": {"method": "r²SCAN", "program": "dft", "energy_above_hull_meV_per_atom": 67, "band_gap_eV": 3.93, "band_gap_with_spin_orbit_eV": 3.91, "magnetic_order": "none"}, "notes_on_the_results": {"notes": ["At their nearest, the two edges' k-points lie 0.28 Å⁻¹ apart."]}, "run_times": {"this_property": ["HSE06 single point with band energies, 2 runs (5 atoms, bands at 3 k-points): 7 s (54 k-points) and 11 s (80 k-points) on 16 vCPUs (AMD EPYC).", "HSE06+SOC single point with band energies (5 atoms, 54 k-points, bands at 3 k-points): 37 s on 16 vCPUs (AMD EPYC).", "Together these used 15 vCPU-minutes."]}}